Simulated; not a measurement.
{"formula": "GeSi", "space_group": "F-43m", "property": "point defect", "of": {"defect": "Al on Ge's site"}, "method": {"name": "HSE06 supercell at one k-point, with the atoms relaxed from where r²SCAN left them after a search in PBEsol, and corrected for its size, with r²SCAN's changes of energy in a larger supercell of 128 atoms", "program": "VASP 6.6.1, with our DFT code for the band gap and the permittivities, and pydefect 0.10.1 for the correction", "known_error": "Only two deep acceptors' levels were checked, which were 0.06 and 0.13 eV deeper than measured; those tests had no larger supercell and no relaxation in the hybrid. This method failed a later check on impurities of many sorts, though it would have passed without the cases in Ge. It missed 11 of 52 measured levels, and we allowed at most a fifth. With each missed one put at a band edge, it was off by 17% of the gap on average, and a guess of mid-gap by 24%. That leaves out 54 more, which it hadn't settled or hadn't been run for. Of the 33 in hosts other than Ge it missed 2, and was off by 9%, against that guess's 24%."}, "notes": ["Charges from +1 to −1 were calculated, in a supercell of 54 atoms whose images lie 11.8 Å apart. There, at one mean-value k-point, away from Γ, VASP relaxed eight defect structures with PBEsol, and then, with r²SCAN, the best at each charge that the defect held. A relaxation stops, often at its first step in the second functional, once it is predicted to gain under 4 meV more in the first or 8 meV in the second, and that gain is counted. One that runs out of steps may have up to 50 meV left. The size correction (after Kumagai and Oba) uses a static permittivity of 13.0.", "Only the nearest neighbours are listed, so longer bonds may be left out.", "A shallow level's depth isn't the hybrid's own, since the model takes its mass and permittivity from the study in r²SCAN."], "caution": "Some of these results are doubtful; see the notes after them.", "values": {"host_band_gap_eV": 1.1, "stable_charges": [0, -1], "transition_levels": [{"charges": "0/-1", "above_valence_band_eV": 0.03, "below_conduction_band_eV": 1.07, "kind": "shallow acceptor"}]}, "structure": {"cell": {"a": 5.545}, "sites": [["Ge", "4a", 0, 0, 0], ["Si", "4c", 0.25, 0.25, 0.25]], "relaxed_in": "r²SCAN", "starting_structure": "a calculated one from the Materials Project"}, "ground_state": {"method": "r²SCAN", "program": "our DFT code", "energy_above_hull_meV_per_atom": 13, "magnetic_order": "none"}, "notes_on_the_results": {"notes": ["VASP then relaxed the perfect cell and two of the defect's structures in HSE06, on the same lattice. The perfect cell's atoms hardly moved. The valence-band top is the perfect cell's highest level, moved by r²SCAN's step from its k-point to the true top, and the gap of 1.1 eV is HSE06's by our DFT code.", "With r²SCAN, VASP also relaxed the states that are stable or nearly so in a larger supercell, of 128 atoms whose images lie 15.7 Å apart, and corrected them likewise. That changed their energies by −0.01 eV at −1. HSE06 wasn't run in that cell, and its energies at those charges are given the same changes.", "As the Fermi level rises through the gap, the defect's charge goes from 0 to −1. (0/−1) is shallow: no deeper state of its hole was found, and a hydrogen-like model with a calculated band mass of 0.4 free-electron masses binds it by roughly 0.032 eV. No positive state was found to be stable in the gap.", "Counting from the valence-band top, the study from r²SCAN's energies, in the same gap, has (0/−1) shallow, about 0.032 eV from the valence-band top by a hydrogen-like model.", "At a charge of −1, it has 4 Si at 2.40 Å, where Ge had 4 Si at 2.40 Å.", "In HSE06 some of the charge is in a band at a charge of 0, so that state is left out.", "The defect's own relaxation in HSE06 gained 0.00 eV at −1.", "These further numbers aren't settled. A state at a charge of 0 isn't counted, since some of the charge is in a band. If it is counted, then by HSE06's own states, at 0 and −1, (0/−1) lies 0.20 eV above the valence-band top. The energy of so spread a hole depends on the cell. At its one k-point, the perfect crystal's highest filled level lies 0.18 eV below the valence-band top, and the hole gains up to 0.11 eV by exchange with itself.", "Another form of this crystal is 5 meV per atom lower, so this one may be unstable to a distortion that this supercell can't hold.", "The functionals r²SCAN, HSE06 and DD-RSH-CAM agree that this defect can turn negative (an acceptor level), and that it is stable at a charge of 0 and −1. A level counts here however deep it is, and needn't dope the crystal. The one level that can be compared is (0/−1): r²SCAN, HSE06 and DD-RSH-CAM make it shallow by the same hydrogen-like model, and differ by under 1% of the gap. These results aren't independent: each hybrid starts from r²SCAN's structures and spins and tries no other charge, and r²SCAN takes HSE06's band edges.", "Across a series of dopants on Ge's site in this crystal, r²SCAN, HSE06 and DD-RSH-CAM mostly agree on the trend of the levels that all three give as values. Among 18 dopants, 131 pairs of those levels have the same charges and lie at least 5% of the gap apart in some functional, and all three put 125 of these pairs in the same order. That leaves out any level that one of them doesn't settle, on which they may agree less. On whether a dopant can turn positive, negative, both or neither anywhere in the gap, they agree for 22 of the 24 whose stable charges all three give.", "The remaining notes are on the crystal's structure and ground state.", "At its size, the gap in r²SCAN is typically 20 to 40% too narrow, by our tests, and can be under half the real one."]}, "run_times": {"this_property": ["Our DFT code, r²SCAN single point (2 atoms, 6×6×6 k-mesh): 2 s on 4 vCPUs (AMD EPYC 9R05).", "Our DFT code, HSE06 single point with band energies (2 atoms, 7×7×7 k-mesh, bands at 3 k-points): 6 s on 16 vCPUs (AMD EPYC).", "Our DFT code, r²SCAN single point with band energies (2 atoms, 432 k-points, bands at 4 k-points): 3 s on 4 vCPUs (Intel Xeon 6975P-C).", "Our DFT code, r²SCAN DFPT Γ-point phonons, permittivity and Born charges with their ground state (2 atoms, 7×7×7 k-mesh, 10×10×10 k-mesh for the density and further k-points of its own for the field's response): 12 s on 4 vCPUs (Intel Xeon 6975P-C).", "pydefect, finite-size charge corrections, 9 runs: 1 to 4 s each on 4 vCPUs (AMD EPYC), summing to 19 s.", "Its runs, timed or not, include those on the perfect crystal, and the semilocal search for the defect's structures."]}}